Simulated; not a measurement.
{"formula": "CaAgCoF6", "space_group": "Cc", "property": "magnetic ground state among collinear orders", "method": {"name": "r²SCAN+U (U = 2.3 eV on Co)", "program": "dft", "known_error": "On oxides and halides with a U in our tests, it told rightly whether a magnet has a net moment or is an antiferromagnet in 158 of 184, missed measured ordered moments by 0.3 μB on average, and gave an order to 10 of 11 that really have none. Its competing phases and elements may have used any of our builds. Put on one zero, their energies agreed within 0.13 meV per atom in nine of ten, but about one magnetic run in fifty ended in another state."}, "notes": ["The moments are spins alone, and a site's is that within a sphere whose radius is about 0.4 of its atom's shortest bond.", "A label such as F4 counts that element's sites, in the structure's order.", "The crystal's structure is within 0.1 Å of space group P-31c.", "In our tests on five chlorides and bromides, the gap in r²SCAN with a U was up to 1.5 eV too narrow. We have tested no fluoride, whose gap may be several eV too narrow.", "With a U, an order of the d orbitals can distort a crystal far more than it really does."], "caution": "Some of these results are doubtful; see the notes after them.", "structure": {"cell": {"a": 5.689, "b": 9.86, "c": 9.174, "beta": 90.19}, "sites": [["Ag", "4a", 0, 0.0006, 0], ["Ca", "4a", 0.0036, 0.3358, 0.7499], ["Co", "4a", 0.0014, 0.3318, 0.2495], ["F", "4a", 0.1364, 0.4783, 0.1337], ["F", "4a", 0.1504, 0.1914, 0.1375], ["F", "4a", 0.2174, 0.1724, 0.6364], ["F", "4a", 0.2861, 0.327, 0.3617], ["F", "4a", 0.3503, 0.3092, 0.8657], ["F", "4a", 0.3631, 0.0244, 0.8618]], "relaxed_in": "r²SCAN+U (U = 2.3 eV on Co)", "starting_structure": "a calculated one from the Alexandria database"}, "values": {"magnetic_order": "antiferromagnetic", "kind_of_order_is_decided_in_this_method": true, "net_moment_μB_per_formula_unit": 0.0, "site_moments_μB": {"Co": [3.11, -3.11], "F4": [0.11, -0.11], "F3": [0.1, -0.1], "F6": [0.1, -0.1], "F1": [0.08, -0.08], "F5": [0.08, -0.08], "F2": [0.1, -0.1]}, "list_of_orders": [{"order": "spins opposed in all of the Co–Co pairs at 5.63 Å, all at 5.64 Å, none at 5.66 Å and 2/3 at 5.69 Å", "energy_meV_per_magnetic_atom": -4.4}, {"order": "the ground state's order (spins opposed in all of the Co–Co pairs at 5.63 Å, all at 5.64 Å, all at 5.66 Å and none at 5.69 Å)", "energy_meV_per_magnetic_atom": -4.3}, {"order": "spins opposed in none of the Co–Co pairs at 5.63 Å, all at 5.64 Å, half at 5.66 Å and 2/3 at 5.69 Å", "energy_meV_per_magnetic_atom": -3.6}, {"order": "spins opposed in all of the Co–Co pairs at 5.63 Å, none at 5.64 Å, half at 5.66 Å and 2/3 at 5.69 Å", "energy_meV_per_magnetic_atom": -3.6}, {"order": "parallel spins", "energy_meV_per_magnetic_atom": 0}]}, "ground_state": {"method": "r²SCAN+U", "program": "dft", "energy_above_hull_meV_per_atom": 69}, "notes_on_the_results": {"notes": ["By their coarse meshes of k-points, the list's energies can be several meV off.", "The crystal's relaxation began in space group P-31c with 18 atoms in the primitive cell, and didn't keep that symmetry.", "Spins are opposed in all of the Co–Co pairs at 5.63 Å and in all at 5.64 Å. The spins form alternating (001) layers, 4.6 Å apart.", "This is the lowest state found from 12 collinear starts. The list's distances and energies, per Co, are from rougher runs with fewer k-points, on one structure close to the final one. With the two compared states relaxed and with the full k-points, this state lies 4.3 meV per Co below parallel spins. The order that is lowest in the list has no final run to set against this one, so the pattern of the opposed spins is in doubt. The list leaves out further states, from −3.4 up.", "The electrons with a U may settle in several states, and this is the lowest that a search found in this cell. The orbitals with a U have less symmetry than the starting structure, and the atoms were free to follow."]}}